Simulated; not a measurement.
{"formula": "BaCaAgZn", "space_group": "Amm2", "property": "relaxed structure and formation energy", "method": {"name": "r²SCAN", "program": "dft", "known_error": "On alloys and other crystals with few anions or none in our tests, it missed measured formation enthalpies by 0.05 eV per atom and volumes by 1.5% on average. Its competing phases and elements may have used any of our builds. Put on one zero, their energies agreed within 0.13 meV per atom in nine of ten, but about one magnetic run in fifty ended in another state."}, "notes": ["A learned potential took the relaxation's first steps, and DFT finished it. No distortion of lower symmetry was looked for, except any that an order of spins or orbitals brings, so the crystal may be unstable against one.", "The hull is built from a list of measured and predicted phases of these elements, in the same method. Most of those were relaxed by a learned potential and then loosely by DFT, which in a few left the potential's cell as it was.", "In our tests the cohesive energies of 22 transition metals missed by 0.4 eV per atom on average, and a compound carries its elements' errors in proportion.", "The states at the Fermi level are averaged over about 0.1 eV.", "The formation energy is relative to bcc Ba, fcc Ca, fcc Ag and hcp Zn.", "Our list of phases has no other structure of this formula, so none was compared."], "caution": "Some of these results are doubtful; see the notes after them.", "structure": {"cell": {"a": 4.562, "b": 4.506, "c": 12.415}, "sites": [["Ba", "2a", 0, 0, 0], ["Ca", "2b", 0.5, 0, 0.2802], ["Ag", "2a", 0, 0, 0.7174], ["Zn", "2b", 0.5, 0, 0.6032]], "relaxed_in": "r²SCAN", "before_relaxation": {"source": "a calculated one from the Alexandria database", "space_group": "Amm2", "cell": {"a": 4.657, "b": 4.434, "c": 12.483}, "sites": [["Ba", "2a", 0, 0, 0], ["Ca", "2b", 0.5, 0, 0.2816], ["Ag", "2a", 0, 0, 0.7185], ["Zn", "2b", 0.5, 0, 0.5991]]}}, "values": {"formation_energy_eV_per_atom": -0.218, "energy_above_hull_meV_per_atom": 49, "cohesive_energy_eV_per_atom": 2.33, "band_gap_eV": 0.0, "states_at_fermi_level_per_eV_per_atom": 0.71, "unenhanced_sommerfeld_coefficient_mJ_per_K2_per_mol_of_atoms": 1.67, "density_g_per_cm3": 4.56, "volume_Å3_per_atom": 31.9, "magnetic_order": "ferromagnetic", "kind_of_order_is_decided_in_this_method": false, "net_moment_μB_per_formula_unit": 0.17, "dimensions_of_bonding": 3, "is_polar": true, "nearest_neighbours_Å": {"Ag–Zn": 2.69, "Ca–Zn": 3.15, "Ba–Zn": 3.45}, "neighbours": {"Ba": "4 Zn at 3.45 Å, 3 Ag (1 at 3.51 and 2 at 3.52 Å) and 6 Ca (2 at 4.16 and 4 at 4.21 Å)", "Ca": "2 Zn at 3.15 Å, 4 Ag at 3.30 Å and 6 Ba (2 at 4.16 and 4 at 4.21 Å) [1 more Zn at 4.01 Å]", "Ag": "2 Zn at 2.69 Å (116° apart), 4 Ca at 3.30 Å and 3 Ba (1 at 3.51 and 2 at 3.52 Å)", "Zn": "2 Ag at 2.69 Å (116° apart), 2 Ca at 3.15 Å and 4 Ba at 3.45 Å"}, "lowest_mixture_of_other_formulas": [{"formula": "Ba2Ca3Ag4", "space_group": "P2_1/c", "share_of_atoms": 0.45, "formation_energy_eV_per_atom": -0.272, "structure_is_from": "Alexandria"}, {"formula": "CaZn2", "space_group": "Imma", "share_of_atoms": 0.3, "formation_energy_eV_per_atom": -0.318, "structure_is_from": "the Materials Project"}, {"formula": "Ba2Zn", "space_group": "I4/mmm", "share_of_atoms": 0.15, "formation_energy_eV_per_atom": -0.149, "structure_is_from": "the Materials Project"}, {"formula": "BaAg", "space_group": "Pnma", "share_of_atoms": 0.1, "formation_energy_eV_per_atom": -0.267, "structure_is_from": "the Materials Project"}], "energy_above_that_mixture_meV_per_atom": 49}, "notes_on_the_results": {"notes": ["The magnetic order is undecided, since no order with opposed spins was tried. DFT often gives a metal weak moments that the real one lacks, so this one's may not be real."]}, "run_times": {"relaxation_and_ground_state": ["The learned potential PET-MAD, first guess at the structure, which DFT may not use (4 atoms): 12 s on 4 vCPUs (AMD EPYC).", "r²SCAN single point, 4 runs (4 atoms): from 11 s (270 k-points, light settings) to 32 s (270 k-points, spin-polarised, light settings) on 4 vCPUs (AMD EPYC), summing to 75 s.", "r²SCAN relaxation, 2 runs (4 atoms, spin-polarised): 18 s (288 k-points, 4 steps) and 1.8 min (1,760 k-points, 5 steps) on 16 vCPUs (AMD EPYC).", "r²SCAN single point with band energies (4 atoms, 1,760 k-points, bands at 268 k-points, spin-polarised): 82 s on 16 vCPUs (AMD EPYC).", "Together these used 61 vCPU-minutes."]}}